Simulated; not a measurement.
{"reaction": "AlF3 + NH3 → AlF2(NH2) + HF", "what": "Exchange of F in aluminium trifluoride with NH3, in the gas", "ligands": {"NH2": "amido"}, "about": "Each species is calculated as one uncharged molecule in vacuum, in its lowest form found, whatever its form in a real solid, liquid or vapour. Molecules are chosen to fill series, and some have never been made.", "series": ["Exchange of F in MF3 with NH3, in the gas", "Exchange of X in AlX3 with NH3, in the gas", "Exchange of F in AlF3 with a co-reactant, in the gas"], "method": {"program": "The DFT code, in Gaussian basis sets, with all electrons and scalar relativity (X2C).", "structures": "Shapes, conformers and spins were searched with the learned potential OrbMol-v2. The lowest few of each spin were then relaxed in PBE0-D3(BJ), which also gave the harmonic vibrations. That used x2c-TZVPPall on C and H, and the energies' basis on other atoms.", "energies": "Single points on those structures, each with a search for lower electronic states, in x2c-TZVPPall (quadruple zeta from K on) with added diffuse functions, and with no counterpoise correction. Open shells are unrestricted, and so is a singlet where that lowers it. Each species has the spin that is lowest in ωB97M-V, which is the main method. ωB97M(2) is a double hybrid.", "CCSD(T)": "On restricted Hartree–Fock orbitals, in x2c-TZVPPall, plus MP2's change on going to x2c-QZVPPall with added diffuse functions. Hf to Hg instead have cc-pwCVTZ-PP and cc-pwCVQZ-PP, with core potentials. The valence is correlated, with any shells just under it, and the rest is frozen. It isn't extrapolated to a complete basis.", "thermal_terms": "An ideal gas at 1 bar, of rigid rotors with PBE0-D3(BJ)'s unscaled harmonic vibrations. The entropy of modes under about 100 cm⁻¹ is damped by Grimme's formula. Only one conformer counts, so entropies and free energies of floppy molecules are rough. All the methods share these terms, and the spin–orbit shift.", "charges_and_bond_orders": "Intrinsic charges and spin populations come from the DFT code's own form of intrinsic atomic orbitals, and bond orders are Wiberg–Mayer indices in similar orbitals.", "spin_orbit_coupling": "Only degenerate radicals' first-order lowering is counted, from their PBE0 orbitals, or for a free atom from the DFT code's built-in PBE atom."}, "check_against_measurements": "This reaction counts as unchecked, as the check had too few cases like it. On 30 measured exchange enthalpies (nearly all the mean, per ligand, of replacing all of a centre's halides, methyls or hydrides with HF or water), ωB97M-V is off by a mean of 5 kJ/mol (11%), and passes the marks that were set beforehand.", "check_of_the_search": "Of 139 random reactions that were searched again, with 2.5 times the effort and other random starts, 0 of 263 species and 2 of 32 saddles came out over 4 kJ/mol lower. The largest fall in a barrier was 41 kJ/mol (13%). The reaction enthalpies moved by a mean of 0.1 kJ/mol (0.04%). That leaves out 1 whose repeat hadn't ended.", "products_less_reactants": {"enthalpy_at_298_K_kJ_per_mol": {"ωB97M-V": 72.2, "PBE0-D3(BJ)": 69.5, "r²SCAN-D4": 76.0, "ωB97M(2)": 73.0, "CCSD(T)": 76.3}, "agreement": "The 5 values agree on its sign. They span 7 kJ/mol, or 9% of ωB97M-V's.", "its_parts_kJ_per_mol": {"ωB97M-V electronic energy": 75.9, "spin–orbit shift": 0.0, "PBE0-D3(BJ) zero-point energy": -4.7, "heating to 298 K": 1.0}, "PBE0-D3(BJ)_entropy_at_298_K_J_per_mol_K": 3, "ωB97M-V_Gibbs_energy_at_1_bar_kJ_per_mol": {"298 K": 71, "500 K": 70, "700 K": 68}, "D3(BJ)_dispersion's_part_of_PBE0's_value_kJ_per_mol": -1.8}, "barrier": {"path": "One step, in the reactant's spin, in which one molecule of the co-reactant binds to the centre, and passes a hydrogen to the leaving ligand's donor atom. No other mechanism was searched, and one may be faster. Any complex of the two reactants isn't calculated here. Where a Lewis acid meets a base such as NH3 or H2O, the barrier from their complex can be higher by 100 kJ/mol or more.", "no_result": "The search ended on a saddle point, at 28 kJ/mol from the separate reactants in ωB97M-V's enthalpy, but there the moving hydrogen is 3.1 Å from the N that it leaves or joins, with almost no bond to it. So that is the top of a whole molecule's turning or parting, and isn't taken as this step's barrier. The transfer itself may have no saddle, or one that was missed."}, "species": [{"species": "AlF3", "name": "aluminium trifluoride", "formula": "AlF3", "spin": "singlet", "starts_relaxed": {"by the learned potential": 16, "by DFT, until clearly higher": 3}, "in_PBE0-D3(BJ)": {"bonds_to_the_centre": [{"ligand": "F", "count": 3, "distances_Å": {"Al–F": 1.629}, "bond_order": 0.67, "relaxed_force_constant_N_per_m": 509, "ligand's_intrinsic_charge_e": -0.6}], "angles_degrees": {"F–Al–F": [120]}, "centre's_charge_e": {"intrinsic": 1.81, "Bader": 2.57}, "dipole_moment_D": 0.0, "highest_filled_level_eV": -11.77, "orbital_gap_eV": 10.07, "zero_point_energy_kJ_per_mol": 20.3, "entropy_at_298_K_J_per_mol_K": 278, "strongest_harmonic_infrared_bands_[cm⁻¹,km/mol]": [[246, 67], [298, 140], [957, 382]], "atoms_Å": "Al 0.000 0.000 0.000; F 0.322 0.973 -1.266; F 1.155 -0.307 1.106; F -1.477 -0.667 0.160"}}, {"species": "NH3", "name": "ammonia", "formula": "H3N", "smiles": "N", "spin": "singlet"}, {"species": "AlF2(NH2)", "name": "amidodifluoroaluminium", "formula": "H2AlF2N", "spin": "singlet", "starts_relaxed": {"by the learned potential": 24, "by DFT, until clearly higher": 3}, "in_PBE0-D3(BJ)": {"bonds_to_the_centre": [{"ligand": "F", "count": 2, "distances_Å": {"Al–F": 1.64}, "bond_order": 0.65, "relaxed_force_constant_N_per_m": 478, "ligand's_intrinsic_charge_e": -0.61}, {"ligand": "NH2", "count": 1, "distances_Å": {"Al–N": 1.744}, "bond_order": 0.93, "relaxed_force_constant_N_per_m": 436, "ligand's_intrinsic_charge_e": -0.4}], "angles_degrees": {"F–Al–F": [119], "F–Al–N": [121]}, "centre's_charge_e": {"intrinsic": 1.62, "Bader": 2.53}, "dipole_moment_D": 2.5, "highest_filled_level_eV": -8.1, "orbital_gap_eV": 7.03, "zero_point_energy_kJ_per_mol": 81.4, "entropy_at_298_K_J_per_mol_K": 299, "strongest_harmonic_infrared_bands_[cm⁻¹,km/mol]": [[286, 103], [374, 128], [932, 390], [1561, 50], [3722, 42]], "atoms_Å": "Al 0.000 0.000 0.000; F 0.184 -1.368 -0.886; F 1.204 1.113 0.001; N -1.454 0.267 0.926; H -1.631 1.081 1.490; H -2.228 -0.373 0.970"}}, {"species": "HF", "name": "hydrogen fluoride", "formula": "HF", "smiles": "F", "spin": "singlet"}], "run_times": ["search over shapes, conformers and spins, with the learned potential OrbMol-v2, 4 runs (2 to 6 atoms): 10 to 25 s each on 4 vCPUs (AMD EPYC).", "PBE0-D3(BJ) relaxations and vibrations, in the DFT code, 4 runs (2 to 6 atoms): 4 to 85 s each on 4 vCPUs (AMD EPYC).", "single points in four functionals, with PBE0's charges and bond orders, in the DFT code, 5 runs (2 to 8 atoms): 9 to 42 s each on 4 vCPUs (AMD EPYC).", "CCSD(T) in a triple-zeta basis, and MP2 in a quadruple-zeta one, in the DFT code, 3 runs (2 to 4 atoms): 3 to 7 s each on 4 vCPUs (AMD EPYC).", "CCSD(T) in a triple-zeta basis, and MP2 in a quadruple-zeta one, in the DFT code, 2 runs (6 to 8 atoms): 13 to 28 s each on 8 vCPUs (AMD EPYC, Intel Xeon).", "search for the saddle point, with the learned potential OrbMol-v2 (8 atoms): 81 s on 4 vCPUs (AMD EPYC).", "PBE0-D3(BJ) saddle search and vibrations, in the DFT code (8 atoms): 173 s on 4 vCPUs (AMD EPYC)."]}